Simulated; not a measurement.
{"formula": "Ca2IrZn", "space_group": "R3m", "property": "electric field gradients and quadrupole couplings", "method": {"name": "r²SCAN+rVV10", "program": "dft", "known_error": "These runs use's own PAW data, which differ from the ground state's."}, "notes": ["The gradients are for atoms at rest. Vzz is the tensor's principal value of largest size. A coupling is the size of eQVzz/h, for the isotope's tabulated quadrupole moment Q (Stone, IAEA, INDC(NDS)-0833, 2021). A site's number counts its element's sites in the structure's order.", "Spin–orbit coupling is left out, which can move the gradients at and beside Ir. In our tests it moved some heavy elements' by next to nothing, and Bi's in Bi₂Se₃ by over half."], "caution": "Some of these results are doubtful; see the notes after them.", "structure": {"cell": {"a": 4.256, "c": 21.052}, "sites": [["Ca", "3a", 0, 0, 0], ["Ca", "3a", 0, 0, 0.1709], ["Ir", "3a", 0, 0, 0.4184], ["Zn", "3a", 0, 0, 0.7523]], "relaxed_in": "r²SCAN+rVV10", "starting_structure": "a calculated one from the Alexandria database"}, "values": {"sites": {"Ca1": {"Vzz_1e21_V_per_m2": 0.4, "asymmetry": 0.0, "isotope": "43Ca", "quadrupole_coupling_size_MHz": 0.398, "highest_NQR_line_MHz": 0.085}, "Ca2": {"Vzz_1e21_V_per_m2": 0.19, "asymmetry": 0.0, "isotope": "43Ca", "quadrupole_coupling_size_MHz": 0.185, "highest_NQR_line_MHz": 0.04}, "Ir": {"Vzz_1e21_V_per_m2": 11.5, "asymmetry": 0.0, "Vzz_axis": "along c", "isotope": "191Ir", "quadrupole_coupling_size_MHz": 227, "highest_NQR_line_MHz": 114}, "Zn": {"Vzz_1e21_V_per_m2": 9.18, "asymmetry": 0.0, "isotope": "67Zn", "quadrupole_coupling_size_MHz": 27.1, "highest_NQR_line_MHz": 8.13}}}, "ground_state": {"method": "r²SCAN+rVV10", "program": "dft", "energy_above_hull_meV_per_atom": 72, "magnetic_order": "none"}, "notes_on_the_results": {"notes": ["By Löwdin's projections in the DFT code, Ir's d orbitals hold 8.54 electrons, and dxy + dx²−y² − (dxz + dyz)/2 − dz² is −0.08, with z along the axis of Vzz. These counts move charge from anions to cations, so they compare only between sites with like neighbours, and to about 0.03 electron. A positive imbalance makes Vzz more positive, but uneven p orbitals, which aren't counted, often outweigh it.", "The gradient at Ir is less sure than the known error says.", "At Ca1, Ca2 and Zn, a coarser mesh of k-points may change the gradient by up to a quarter, or by 0.04 × 10²¹ V/m² where it is small."]}, "run_times": {"this_property": ["r²SCAN+rVV10 single point with electric field gradients (4 atoms, 8,788 k-points): 2.6 min on 4 vCPUs (Intel Xeon).", "r²SCAN+rVV10 single point with electric field gradients on a coarser k-mesh as a check (4 atoms, 4,000 k-points): 43 s on 4 vCPUs (Intel Xeon).", "r²SCAN+rVV10 single point (4 atoms, 2,048 k-points): 53 s on 4 vCPUs (Intel Xeon).", "Together these used 17 vCPU-minutes."]}}